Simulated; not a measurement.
{"property": "core-level binding energies and their shifts (XPS)", "surface": "hydroxylated β-Ga₂O₃(010), with 5.8 terminal OH and 5.8 bridging OH per nm²", "species": "What this step leaves on the surface.", "step": "Surface group's replacement, on hydroxylated β-Ga₂O₃(010), with 5.8 terminal OH and 5.8 bridging OH per nm²: EtSH replaces a surface OH with SEt, releasing H₂O", "equation": "OH* + EtSH → SEt* + H₂O", "notation": "A star marks what is bound to the surface.", "molecules": ["EtSH, ethanethiol", "H₂O, water"], "structure_from": "r²SCAN+rVV10 in our DFT code relaxed it, after a search with a learned potential. In that functional the step's energy is -0.30 eV, where a negative one is downhill. That doesn't show that the step occurs, and the product may have lower forms.", "series": ["Core levels after a step on several surfaces: EtSH replaces a surface OH with SEt, releasing H₂O, changing the surface", "Core levels after a step on hydroxylated β-Ga₂O₃(010), with 5.8 terminal OH and 5.8 bridging OH per nm²: HY replaces a surface OH with Y, releasing H₂O, changing the molecule HY"], "slab": "The slab was cut from the bulk crystal, with 6 planes, of which the lowest 2 are held. Water was split on it, at places that were sought with the learned potential PET-MAD and ranked in r²SCAN+rVV10. Its back has the same ending, which is held too. Here its cell has 87 O, 48 Ga, 36 H, 2 C and S in all, on 1.37 nm², which makes 0.73 of the added species per nm². The clean face is metastable, as a rearranged form of a slab of 168 atoms lies about 0.9 eV lower in r²SCAN+rVV10.", "definition": "A binding energy is the energy that takes one electron out of that atom's core shell, with the other electrons relaxed and the nuclei held, as in the main line of an X-ray photoelectron spectrum (XPS). It counts from the clean face's vacuum level, with the substrate's own lines held where they are on the clean face, as spectra are aligned in practice. A measured spectrum counts from the sample's Fermi level, and so lies several eV lower, so it's the distances between the lines here, the substrate's included, that compare with one. A shift is this line less the other, so that a positive one is a higher binding energy. Its initial-state part is the change in the depth of the shell's Kohn–Sham level without a hole, and its final-state part is the rest, which is negative where the hole is better screened. Satellites, multiplets and vibrations are left out.", "method": "Plane-wave PAW DFT in VASP 6.6.1, in r²SCAN, HSE06 and PBEsol, all on that one structure, with a cutoff of 450 eV, real-space projectors, Gaussian smearing of 0.05 eV, the Γ point, and the Coulomb kernel cut off across the vacuum. The PAW files are O, Ga_d, H, C and S_GW. Each energy is the difference of two self-consistent total energies, with and without the hole (ΔSCF). The hole is spherical and has no spin, and the rest of the core is frozen. The runs have no spin. The electron leaves the slab. Our own classical correction turns the thin slab, with a hole in every cell, into a thick solid with one hole. It treats the hole as a charge in a layered dielectric (after Komsa and Pasquarello, Phys. Rev. Lett. 110, 095505, 2013), whose permittivity is the slab's own answer to a field in r²SCAN. With a hole the bands' fillings are held, with few or no empty bands, so VASP's warnings of too few bands and of their order are expected. The energy is minimised until a step gains under 3 meV, or for at most 16 steps (twice, if those still gain over 30), in PBEsol from the ground state's orbitals, and then in each other functional from the last one's. That aims at the state which grows out of the ground state, though where the hole pulls an empty level down, electrons can drift into it. Charges are Bader's, from critic2, and count the hole's own. They're only a rough guide to a shift, since a hole makes its atom's basin swell, and the border between two atoms of one element moves easily. So a species' gain of Bader electrons overstates what the hole draws from the slab, most of all where its atom is bonded to the surface. A bond here is a distance within about 0.4 Å of the sum of two covalent radii.", "scale": "The calculation gives only differences, so each functional is made to match one measured line of each element, which no shift depends on: S 2p3/2 at 170.2 eV in H2S gas (as given by Jolly, 1980); C 1s at 290.84 eV in CH4 gas (as given by Wang and Chong, 2025); Ga 2p3/2 at 1116.4 eV from the Fermi level in gallium (as given by the X-Ray Data Booklet), with HSE06 made to match r²SCAN on GaMe3 gas instead; O 1s at 539.9 eV in H2O gas (as given by Ozaki et al., 2016). ", "known_errors": "Our lab check was on OH, water and small molecules on oxides, half of them on TiO₂. r²SCAN missed 14 measured shifts between two lines of one element in one sample by 0.30 eV on average, or 11% of their mean size (HSE06 by 0.31 eV and PBEsol by 0.29 eV), and by 1.1 at most, and had the right sign in 14 of the 14 of 0.2 eV or more. It missed 4 distances between lines of unlike elements by 0.34 eV on average, or 0.16% (HSE06 by 0.26 eV and PBEsol by 0.53 eV), and by 0.5 at most. That met our own marks. It had no case like this one, with such a species on this sort of substrate, so these values' errors may be larger. The scale of Ga is set in a metallic crystal, and carries over to other materials less well. On such scales r²SCAN's binding energies of gases were off from measurements by -0.1 to +0.1 eV for Sn, -1.2 to -0.3 eV for Ti, -1.1 to -0.3 eV for Cr, +0.3 to +0.4 eV for Fe and +0.2 to +0.9 eV for Co (at most 0.3%), and no other element was tested. A distance between such a line and another element's has that error too, and shifts between like compounds should be surer. On the molecules by which we chose the PAW files, r²SCAN's shifts differed on average from those of all-electron PySCF, whose whole core relaxes, by 0.29 eV for S (6%; 6 molecules; 0.05 eV in the final-state part alone), 0.05 eV for C (1%; 10 molecules; 0.03 eV in the final-state part alone), 0.04 eV for Ga (2%; 4 molecules; 0.29 eV in the final-state part alone) and 0.03 eV for O (2%; 8 molecules; 0.05 eV in the final-state part alone). In tests on a few insulators and semiconductors, a line moved by 0.03 eV on average and 0.16 at most with the holes twice as far apart, at the same coverage (21 holes, in PBEsol); by 0.03 eV on average and 0.10 at most with a thicker slab (9 holes, in PBEsol); by 0.01 eV on average and 0.08 at most with a finer k-mesh (15 holes, in PBEsol); by 0.03 eV on average and 0.13 at most with a cutoff of 600 eV and exact projectors (9 holes, in r²SCAN). Between our thin slabs of one compound, the distance of the substrate's own lines from each other varies by up to about 0.4 eV (0.7 in SrTiO₃). No shift of a surface species from a free molecule was checked against measurements, and such a one also has the error of the face's vacuum level. The lines are for this coverage, and include the field of the species in the other cells. In three PBEsol tests outside metals, a quarter of the coverage moved a line by 0.14 to 0.37 eV, or 14 to 27% of the species' change to the vacuum level. A line also depends on its structure: bonds 0.02 Å shorter moved one molecule's Hf 4f by 0.22 eV.", "substrate": {"about": "Its own lines are of a hole on one atom near the clean slab's middle, which is only 6 Å under its outermost atoms, moved by their initial-state shifts to the mean of that element's atoms there.", "binding_energy_eV": {"Ga 2p3/2": {"r²SCAN": 1122.49, "HSE06": 1122.66, "PBEsol": 1122.23}, "O 1s": {"r²SCAN": 535.74, "HSE06": 535.76, "PBEsol": 535.77}}, "standard_deviation_of_those_atoms'_levels_in_r²SCAN_eV": {"Ga": 0.1, "O": 0.19}, "electronic_permittivity_in_the_slab's_middle_in_r²SCAN": 3.7, "change_of_the_vacuum_level_from_the_clean_face's_in_r²SCAN_eV": -0.02}, "lines": [{"line": "S 2p3/2", "atom": "S1", "which_is": "S in C2H5S, bonded to C, and to Ga of the surface", "atoms_like_it_with_itself": 1, "bond_lengths_ang": {"C": [1.83], "surface Ga": [2.29]}, "hydrogen_bonds": ["accepted from O, 2.24 Å from the H"], "height_over_the_clean_face's_outermost_heavy_atom_ang": 0.1, "binding_energy_eV": {"r²SCAN": 166.82, "HSE06": 166.87, "PBEsol": 166.9}, "shifts": [{"from": "free EtSH's S bonded to H and C", "eV": {"r²SCAN": -2.35, "HSE06": -2.33, "PBEsol": -2.32}, "initial-state_part_in_r²SCAN_eV": -0.37, "final-state_part_in_r²SCAN_eV": -1.98}], "in_r²SCAN": {"bader_charge_without_and_with_the_hole_e": [-0.51, -0.28], "species'_gain_of_bader_electrons_with_the_hole": 0.36, "correction_for_the_hole's_images_already_included_eV": 2.54}}, {"line": "C 1s", "atom": "C2", "which_is": "C in C2H5S, bonded to 2 H, C and S", "atoms_like_it_with_itself": 1, "bond_lengths_ang": {"H": [1.09, 1.09], "C": [1.52], "S": [1.83]}, "height_over_the_clean_face's_outermost_heavy_atom_ang": 1.2, "binding_energy_eV": {"r²SCAN": 290.19, "HSE06": 290.23, "PBEsol": 290.15}, "shifts": [{"from": "free EtSH's C bonded to 2 H, C and S", "eV": {"r²SCAN": -1.35, "HSE06": -1.32, "PBEsol": -1.43}, "initial-state_part_in_r²SCAN_eV": -0.04, "final-state_part_in_r²SCAN_eV": -1.31}], "in_r²SCAN": {"bader_charge_without_and_with_the_hole_e": [-0.08, -1.09], "species'_gain_of_bader_electrons_with_the_hole": 0.2, "correction_for_the_hole's_images_already_included_eV": 2.67}}, {"line": "C 1s", "atom": "C3", "which_is": "C in C2H5S, bonded to 3 H and C", "atoms_like_it_with_itself": 1, "bond_lengths_ang": {"H": [1.09, 1.09, 1.1], "C": [1.52]}, "height_over_the_clean_face's_outermost_heavy_atom_ang": 1.1, "binding_energy_eV": {"r²SCAN": 289.83, "HSE06": 289.87, "PBEsol": 289.76}, "shifts": [{"from": "free EtSH's C bonded to 3 H and C", "eV": {"r²SCAN": -1.07, "HSE06": -1.04, "PBEsol": -1.16}, "initial-state_part_in_r²SCAN_eV": 0.14, "final-state_part_in_r²SCAN_eV": -1.21}], "in_r²SCAN": {"bader_charge_without_and_with_the_hole_e": [0.01, -1.1], "species'_gain_of_bader_electrons_with_the_hole": 0.13, "correction_for_the_hole's_images_already_included_eV": 2.69}}, {"line": "Ga 2p3/2", "atom": "Ga4", "which_is": "surface Ga bonded to 4 O, and to S of the species", "atoms_like_it_with_itself": 1, "bond_lengths_ang": {"O": [1.88, 1.91, 1.97, 2.07], "species S": [2.29]}, "height_over_the_clean_face's_outermost_heavy_atom_ang": -1.9, "binding_energy_eV": {"r²SCAN": 1122.51, "HSE06": 1122.65, "PBEsol": 1122.26}, "shifts": [{"from": "the substrate's own line", "eV": {"r²SCAN": 0.02, "HSE06": -0.01, "PBEsol": 0.03}, "initial-state_part_in_r²SCAN_eV": 0.24, "final-state_part_in_r²SCAN_eV": -0.22}], "in_r²SCAN": {"bader_charge_without_and_with_the_hole_e": [1.78, 2.1], "correction_for_the_hole's_images_already_included_eV": 2.38}}], "agreement_of_the_functionals": {"shifts_whose_sign_they_agree_on": 3, "shifts_whose_sign_they_disagree_on": 0, "other_shifts_within_0.1_eV_of_zero_in_one_or_more": 1, "their_mean_span": "0.07 eV, or 6% of the shifts' mean size"}, "clean_face's_top_atoms'_binding_energies_in_r²SCAN_eV": ["Ga bonded to 4 O, 1.6 Å deep: 1122.52", "Ga bonded to 5 O, 1.9 Å deep: 1122.60", "Ga bonded to 6 O, 3.2 Å deep: 1122.49", "Ga bonded to 4 O, 3.4 Å deep: 1122.70"], "structure": {"about": "In Å, with z along the outward normal. The atoms with lines are numbered, and the rest of the species and the slab's nearest atoms follow.", "cell_ang": [[11.595, 0.0, 0.0], [-2.913, 11.854, 0.0], [0.0, 0.0, 24.0]], "atoms": ["S1 0.00 0.00 0.00", "C2 1.25 -0.77 1.09", "C3 2.63 -0.15 0.95", "Ga4 1.17 -0.02 -1.97", "H 3.33 -0.58 1.67", "H 3.04 -0.33 -0.05", "H 2.59 0.93 1.10", "H 1.27 -1.85 0.90", "H 0.87 -0.63 2.11", "O 0.06 -0.03 -3.49", "O 1.53 1.86 -2.00", "O 1.52 -1.95 -1.89", "O 2.71 0.05 -3.36", "H 0.99 -2.46 -1.21", "H -1.13 -1.57 -1.12", "H 4.85 -1.50 -1.19", "H 5.52 0.41 -0.11", "O -0.03 -3.61 -0.53", "O 4.31 -2.01 -1.87", "H 3.68 2.39 -1.09", "O 5.90 -0.37 -0.53", "H 0.45 -4.40 -0.26", "Ga 1.35 -0.08 -4.96", "Ga 2.92 2.08 -3.33", "H 2.07 3.85 0.13", "O -1.58 1.97 -1.85", "Ga 0.06 2.90 -1.76", "O 4.22 2.00 -1.81", "O -1.52 -2.02 -1.91", "Ga -1.53 -0.92 -3.42", "H -2.12 2.30 -1.09", "Ga 1.54 -3.00 -3.42", "O 2.95 3.97 -0.26"]}, "run_times": ["the ground state of a slab in VASP, in PBEsol and then r²SCAN and then HSE06, with its answer to a field (174 atoms): 3,525 s on 16 vCPUs (AMD EPYC).", "a core hole of a slab in VASP, in PBEsol and then r²SCAN and then HSE06, 4 runs (174 atoms): 2,050 to 3,557 s each on 16 vCPUs (AMD EPYC, Intel Xeon)."]}